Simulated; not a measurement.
{"formula": "Ti3SnH2", "space_group": "Ama2", "property": "orbital make-up of the electronic states", "method": {"name": "r²SCAN, with Löwdin's projections of the states", "program": "our DFT code", "known_error": "In our tests on 61 crystals, our DFT code and VASP agreed within 0.05 eV on a centre and 1 point on a share nine times in ten, but another choice of orbitals often changes a share by 10 to 60% of itself, and typically moves a centre by 0.1 eV, or by 0.3 for an early metal's d and 0.7 for a metal's p."}, "notes": ["Our DFT code projects the states on free atoms' orbitals, made orthogonal by Löwdin's method, and our own script averages over energy, so counts and shares are approximate.", "A shell's centre is the mean energy of the middle 80% of its filled states, over all its element's atoms, and its marks are the means around their 10% and 90% points. Its count includes its share of the bonds, so a formally empty shell has one too.", "Energies are from the Fermi level, and states are counted down to −12 eV, or −17 for Ti 3d, Sn 5s and Sn 5p. A shell may have gaps between its marks, so its centre is a mean and needn't be a level. Weight in a distant band can pull a mark far out, and the centre too.", "Densities of states are of both spins, and are converged to about 5%, except beside narrow peaks and in dips. Those at the Fermi level are averaged over about 0.1 eV, so beside a steep edge they take in its tail.", "The rest of the states lies in shells that aren't named, such as most elements' outer s, or in no orbital, as between the atoms. Most metals' empty p shells aren't projected on, so their neighbours' counts and shares take in part of that weight.", "These states are calculated without spin–orbit coupling, which would split Sn 5p."], "caution": "The crystal's structure or ground state is in some doubt; see the notes after the results.", "values": {"filled_shells": {"Ti 3d": {"electrons_per_atom": 3.0, "centre_eV": -1.63, "lower_mark_eV": -5.6, "upper_mark_eV": -0.2}, "Sn 5s": {"electrons_per_atom": 1.4, "centre_eV": -8.06, "lower_mark_eV": -9.5, "upper_mark_eV": -6.1}, "Sn 5p": {"electrons_per_atom": 3.2, "centre_eV": -2.83, "lower_mark_eV": -5.5, "upper_mark_eV": -1.7}, "H 1s": {"electrons_per_atom": 1.2, "centre_eV": -6.55, "lower_mark_eV": -8.3, "upper_mark_eV": -4.1}}, "states_at_the_fermi_level_per_eV_per_atom": 0.57, "mean_states_per_eV_per_atom_in_ranges_from_the_fermi_level": {"−1.5 to 0 eV": 0.65, "−0.3 to 0 eV": 0.75, "0 to 0.3 eV": 0.6, "0 to 1.5 eV": 0.56}, "shares_at_the_fermi_level_percent": {"Ti 3d": 91, "Sn 5p": 3, "the rest": 6}, "states_at_the_fermi_level_per_eV_per_atom_of_its_element": {"Ti 3d": 1.04, "Sn 5s": 0.004, "Sn 5p": 0.086, "H 1s": 0.007}}, "structure": {"cell": {"a": 5.345, "b": 7.586, "c": 7.503}, "sites": [["Ti", "4a", 0, 0, 0], ["Ti", "4b", 0.25, 0.1219, 0.3619], ["Ti", "4b", 0.25, 0.3739, 0.1192], ["Sn", "4b", 0.25, 0.2509, 0.7443], ["H", "4a", 0, 0, 0.4917], ["H", "4b", 0.25, 0.3728, 0.3728]], "relaxed_in": "r²SCAN", "starting_structure": "a calculated one, made by putting other elements into a structure from the Materials Project or the Crystallography Open Database and relaxing it with the learned potential PET-OMat"}, "ground_state": {"method": "r²SCAN", "program": "our DFT code", "energy_above_hull_meV_per_atom": 12, "magnetic_order": "ferromagnetic"}, "notes_on_the_results": {"notes": ["Within 1.5 eV of the Fermi level the density of states, per eV and atom and averaged over about 0.1 eV, is highest (0.94) at −0.50 eV. It stays above half of that from −1.18 to +0.62 eV. Within 1.5 eV of the Fermi level it is lowest (0.13) at the lower end of that range.", "The remaining notes are on the crystal's structure and ground state.", "DFT often gives a metal weak moments that the real one lacks, so this one's may not be real."]}, "run_times": {"this_property": ["Our DFT code, r²SCAN single point with density of states (12 atoms, 7×7×7 k-mesh, 12×12×12 k-mesh for the density of states, spin-polarised): 89 s on 16 vCPUs (Intel Xeon)."]}}